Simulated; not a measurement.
{"formula": "Yb3Ir4Ge13", "space_group": "Pm-3n", "property": "electric field gradients and quadrupole couplings", "method": {"name": "r²SCAN", "program": "dft", "known_error": "These runs use the DFT code's usual PAW data, as the ground state did."}, "notes": ["The gradients are for atoms at rest. Vzz is the tensor's principal value of largest size. A coupling is the size of eQVzz/h, for the isotope's tabulated quadrupole moment Q (Stone, IAEA, INDC(NDS)-0833, 2021). A site's number counts its element's sites in the structure's order.", "Spin–orbit coupling is left out, which can move the gradients at and beside Yb and Ir. In our tests it moved some heavy elements' by next to nothing, and Bi's in Bi₂Se₃ by over half.", "The gradients are those of the magnetic state, whose order, uneven filling of the orbitals or slight distortion can give a site a gradient or an asymmetry that the structure's symmetry forbids. Where it makes a site's atoms differ, the largest is given. An NQR line leaves out the hyperfine field of that order, which would split it.", "The remaining notes are on the crystal's structure and ground state.", "r²SCAN binds trivalent Yb too weakly, by about 0.6 eV for each Yb atom beyond its usual error, and divalent YbCl₂ by 0.4, in our tests against measurement. It also puts Yb's filled 4f levels too high, which narrows the gap of a compound of divalent Yb or closes it."], "caution": "The crystal's structure or ground state is in some doubt; see the notes after the results.", "values": {"sites": {"Yb": {"Vzz_1e21_V_per_m2": null}, "Ir": {"Vzz_1e21_V_per_m2": 6.56, "asymmetry": 0.0, "Vzz_axis": "along ⟨111⟩", "isotope": "191Ir", "quadrupole_coupling_size_MHz": 129, "highest_NQR_line_MHz": 64.7}, "Ge1": {"Vzz_1e21_V_per_m2": 0.0}, "Ge2": {"Vzz_1e21_V_per_m2": 16.6, "asymmetry": 0.64, "isotope": "73Ge", "quadrupole_coupling_size_MHz": 78.7, "highest_NQR_line_MHz": 12.7}}}, "structure": {"cell": {"a": 8.984}, "sites": [["Yb", "6c", 0.25, 0, 0.5], ["Ir", "8e", 0.25, 0.25, 0.25], ["Ge", "2a", 0, 0, 0], ["Ge", "24k", 0, 0.1426, 0.3013]], "relaxed_in": "r²SCAN", "starting_structure": "a calculated one from the Materials Project"}, "ground_state": {"method": "r²SCAN", "program": "dft", "energy_above_hull_meV_per_atom": 34, "magnetic_order": "ferromagnetic", "kind_of_order_is_decided_in_this_method": false}, "notes_on_the_results": {"notes": ["In 10²¹ V/m², Vzz comes out as +20.3 (asymmetry 0.00) at Yb. That isn't given as a value, since the f shell may be partly filled, and this calculation can't be relied on for which of its orbitals are filled.", "Among the atoms of Ir, Vzz lies along 4 different directions.", "By Löwdin's projections in the DFT code, Ir's d orbitals hold 8.05 electrons, and dxy + dx²−y² − (dxz + dyz)/2 − dz² is +0.14, with z along the axis of Vzz. These counts move charge from anions to cations, so they compare only between sites with like neighbours, and to about 0.03 electron. A positive imbalance makes Vzz more positive, but uneven p orbitals, which aren't counted, often outweigh it.", "The gradient at Ir is less sure than the known error says.", "At Ge2, a coarser mesh of k-points may change the gradient by up to a quarter, or by 0.04 × 10²¹ V/m² where it is small.", "The remaining notes are on the crystal's structure and ground state.", "The magnetic order is undecided, since the lowest states are too close to rank with confidence. DFT often gives a metal weak moments that the real one lacks, so this one's may not be real.", "Spin–orbit coupling takes the ground state's density of states at the Fermi level from 0.56 to 0.97 per eV per atom. So large a change may come from a sharp peak, and is then unreliable."]}, "run_times": {"this_property": ["r²SCAN single point with electric field gradients (40 atoms, 128 k-points, spin-polarised): 2.3 min on 16 vCPUs (Intel Xeon).", "r²SCAN single point with electric field gradients on a coarser k-mesh as a check (40 atoms, 5×5×5 k-mesh, spin-polarised): 76 s on 16 vCPUs (Intel Xeon).", "r²SCAN single point (40 atoms, 128 k-points, spin-polarised): 4.5 min on 16 vCPUs (Intel Xeon).", "Together these used 2.1 vCPU-hours."]}}